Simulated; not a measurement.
{"formula": "Zr8CoNi2", "space_group": "I4/mmm", "property": "orbital make-up of the electronic states", "method": {"name": "r²SCAN, with Löwdin's projections of the states", "program": "our DFT code", "known_error": "In our tests on 61 crystals, our DFT code and VASP agreed within 0.05 eV on a centre and 1 point on a share nine times in ten, but another choice of orbitals often changes a share by 10 to 60% of itself, and typically moves a centre by 0.1 eV, or by 0.3 for an early metal's d and 0.7 for a metal's p."}, "notes": ["Our DFT code projects the states on free atoms' orbitals, made orthogonal by Löwdin's method, and our own script averages over energy, so counts and shares are approximate.", "A shell's centre is the mean energy of the middle 80% of its filled states, over all its element's atoms, and its marks are the means around their 10% and 90% points. Its count includes its share of the bonds, so a formally empty shell has one too.", "Energies are from the Fermi level, and states are counted down to −12 eV, or −17 for Zr 4d. A shell may have gaps between its marks, so its centre is a mean and needn't be a level. Weight in a distant band can pull a mark far out, and the centre too.", "Densities of states are of both spins, and are converged to about 5%, except beside narrow peaks and in dips. Those at the Fermi level are averaged over about 0.1 eV, so beside a steep edge they take in its tail.", "The rest of the states lies in shells that aren't named, such as most elements' outer s, or in no orbital, as between the atoms. Most metals' empty p shells aren't projected on, so their neighbours' counts and shares take in part of that weight.", "The remaining notes are on the crystal's structure and ground state.", "r²SCAN puts the magnetic metals Cr, Fe and Co too low in energy beside many of their compounds, so one that has been made can seem unstable, most of all where that element is among its competing phases.", "r²SCAN can give a metal moments that are too large, or that the real one lacks, and can choose the wrong order."], "values": {"filled_shells": {"Zr 4d": {"electrons_per_atom": 3.1, "centre_eV": -1.6, "lower_mark_eV": -3.3, "upper_mark_eV": -0.3}, "Co 3d": {"electrons_per_atom": 7.8, "centre_eV": -2.17, "lower_mark_eV": -3.0, "upper_mark_eV": -1.0}, "Ni 3d": {"electrons_per_atom": 8.8, "centre_eV": -2.16, "lower_mark_eV": -3.0, "upper_mark_eV": -0.9}}, "states_at_the_fermi_level_per_eV_per_atom": 0.86, "mean_states_per_eV_per_atom_in_ranges_from_the_fermi_level": {"−1.5 to 0 eV": 1.19, "−0.3 to 0 eV": 0.99, "0 to 0.3 eV": 0.76, "0 to 1.5 eV": 0.93}, "shares_at_the_fermi_level_percent": {"Zr 4d": 69, "Ni 3d": 13, "Co 3d": 5, "the rest": 13}, "states_at_the_fermi_level_per_eV_per_atom_of_its_element": {"Zr 4d": 0.82, "Co 3d": 0.44, "Ni 3d": 0.61}}, "structure": {"cell": {"a": 4.534, "c": 21.24}, "sites": [["Zr", "4e", 0, 0, 0.1722], ["Zr", "4e", 0, 0, 0.3244], ["Zr", "8g", 0, 0.5, 0.0728], ["Co", "2a", 0, 0, 0], ["Ni", "4d", 0, 0.5, 0.25]], "relaxed_in": "r²SCAN", "starting_structure": "a calculated one from the Alexandria database"}, "ground_state": {"method": "r²SCAN", "program": "our DFT code", "energy_above_hull_meV_per_atom": 114, "magnetic_order": "antiferromagnetic"}, "notes_on_the_results": {"notes": ["Within 1.5 eV of the Fermi level the density of states, per eV and atom and averaged over about 0.1 eV, is highest (1.60) at −0.60 eV. Within 1.5 eV of the Fermi level it is lowest (0.61) at +0.45 eV."]}, "run_times": {"this_property": ["Our DFT code, r²SCAN single point with density of states (22 atoms, 256 k-points, 1,800-point k-mesh for the density of states, spin-polarised): 8.0 min on 16 vCPUs (Intel Xeon)."]}}